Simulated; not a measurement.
{"formula": "AuGaS2", "space_group": "Cc", "property": "point defect", "of": {"defect": "N on S's site", "site": ["S", "4a", 0.2568, 0.1706, 0.7707]}, "method": {"name": "r²SCAN supercell at one k-point, searched from several starting structures in PBEsol, corrected for its size, and set against HSE06's band edges", "program": "VASP 6.6.1, with our DFT code for the band edges and the permittivity, and pydefect 0.10.1 for the correction", "known_error": "Twenty-four acceptors' levels were 0.26 eV from measured ones on average, and mostly too deep, and localised holes were up to 0.8 eV too deep; formation energies were 0.5 eV off for Schottky and Frenkel pairs, nearly all in halides, and a like calculation of neutral oxygen vacancies was 0.8 eV off."}, "notes": ["N₂ is taken as no richer than at 1000 K and 1 bar, and all else is at 0 K.", "Only the nearest neighbours are listed, so longer bonds may be left out.", "The remaining notes are on the crystal's structure and ground state.", "The gap in r²SCAN is typically 20 to 30% too narrow, by our tests.", "With spin–orbit coupling a gap in r²SCAN is usually too narrow, so it needn't be nearer the real one than the gap without."], "caution": "Some of these results are doubtful; see the notes after them.", "values": {"host_band_gap_eV": 2.15, "stable_charges": [0, -1], "further_charges_may_be_stable": true, "transition_levels": [{"charges": "0/-1", "above_valence_band_eV": 0.42, "below_conduction_band_eV": 1.72, "kind": "hole localised at the defect"}], "formation_energy_with_fermi_level_at_valence_band_top_eV": {"0": 3.18, "-1": 3.6}, "formation_energy_with_fermi_level_in_mid_gap_eV": 2.53, "growth_for_these_energies": {"favours_the_defect": "most", "chemical_potentials_from_elements_at_0_K_eV": {"N": -1.03, "S": -0.34}, "in_equilibrium_with": ["the phases into which the crystal would decompose, in its place", "elemental Au", "N₂ gas at 1000 K and 1 bar", "solid Au₂S from the Materials Project"]}, "unpaired_electrons": {"0": 1, "-1": 0}, "capture_of_a_carrier": {"charge_before": 0, "captures": "electron", "zero_phonon_line_eV": 1.72, "relaxation_energy_eV": 0.33, "mean_phonon_energy_meV": 41, "huang_rhys_factor": 8.0, "classical_barrier_to_nonradiative_capture_eV": 1.47, "emission_peak_if_radiative_eV": 1.39, "emission_width_at_300_K_eV": 0.34}}, "structure": {"cell": {"a": 8.648, "b": 8.611, "c": 6.265, "beta": 131.18}, "sites": [["Au", "4a", 0, 0.0125, 0], ["Ga", "4a", 0.0865, 0.3797, 0.4597], ["S", "4a", 0.1691, 0.38, 0.1793], ["S", "4a", 0.2568, 0.1706, 0.7707]], "relaxed_in": "r²SCAN", "starting_structure": "a calculated one from the Alexandria database"}, "ground_state": {"method": "r²SCAN", "program": "our DFT code", "energy_above_hull_meV_per_atom": 34, "magnetic_order": "none"}, "notes_on_the_results": {"notes": ["Charges from +1 to −1 were calculated, in a supercell of 48 atoms whose images lie 10.6 Å apart. There, at one mean-value k-point, away from Γ, VASP relaxed ten defect structures with PBEsol, and then, with r²SCAN, the best at each charge that the defect held. A relaxation stops, often at its first step in the second functional, once it is predicted to gain under 4 meV more in the first or 8 meV in the second, and that gain is counted. One that runs out of steps may have up to 50 meV left. The size correction (after Kumagai and Oba) uses a static permittivity of 8.5 to 10.8 by axis. Of two sites it is on the one that is lowest at a charge of −1, by 0.13 eV in PBEsol. Its other charges were started only there, and on another site its levels may differ.", "Aligned by the mean electrostatic potential, HSE06's valence-band top lies 0.33 eV below r²SCAN's, and its conduction-band bottom 0.09 eV above r²SCAN's, whose gap is 1.72 eV with the supercell's settings. These values leave out spin–orbit coupling, which narrows the ground state's gap by 0.15 eV. Unless it is said below, a deep level stays put while those edges move, so its depth changes by that edge's shift.", "At the level (0/−1) the hole is localised on and around one N (one with 1 Au and 2 Ga neighbours). Its energy is taken from the orbital that it empties, in the distorted cell with that orbital filled, since r²SCAN would spread it out, and moves with the valence-band top from r²SCAN to HSE06. It isn't known whether the defect can turn positive, since no starting structure put a second hole into the first one's distortion.", "At a charge of −1, it has 2 Ga at 1.86 to 1.89 Å and 1 Au at 2.04 Å, where S had 2 Ga at 2.30 to 2.33 Å and 1 Au at 2.31 Å, and lies 0.3 Å off the site. At a charge of 0 the defect has the localised hole. 50% of its orbital is on one N, with 22% on one Au nearby. The N's 2 bonds to Ga, of 1.86 to 1.89 Å, lengthen by 0.08 Å, and its bond to Au, of 2.04 Å, shortens by 0.04 Å.", "At a charge of +1 it or the atoms near it can rearrange, but the best such structure that was found misses being stable by 0.67 eV where it comes nearest: it has 2 Ga at 1.93 to 1.96 Å and 1 Au at 1.97 Å, where S had 2 Ga at 2.30 to 2.33 Å and 1 Au at 2.31 Å, and lies 0.4 Å off the site, and one Au atom has moved 0.8 Å towards the defect's site.", "These energies put the crystal 34 meV per atom above its competing phases of other formulas, so it is taken as level with them, which narrows the chemical potentials' range or fixes them.", "At a charge of 0 the defect can capture an electron from the conduction-band bottom, which frees 1.72 eV. The atoms then move, by 3.1 amu^½ Å in mass-weighted distance, and give 0.33 eV to phonons, so the emission peaks at 1.39 eV. Of that relaxation, 0.08 eV is the correction for the cell's size, mostly for the ions' polarisation beyond it. The motion and its forces are only those within the cell. By the forces that set off that motion, the phonons' mean energy is 41 meV, and so the Huang–Rhys factor is 8.0. That makes the band 0.27 eV wide at half its height in the cold, and 0.34 eV at 300 K. The two states' parabolas cross 1.5 eV up, which is the classical barrier to capture without light. Any error in HSE06's gap passes into these energies. Stiff modes rule the phonons' mean energy, so the Huang–Rhys factor is a lower bound. In our tests in GaN, this method's emission peaks were 0.15 to 0.9 eV too low.", "These numbers aren't settled, and are only for information. With the Fermi level at the valence-band top, the formation energy came out at 3.85 eV at a charge of +1.", "The remaining notes are on the crystal's structure and ground state.", "Learned potentials relaxed some other structures of this formula and put them higher, and DFT didn't calculate them, so one may still be lower."]}, "run_times": {"this_property": ["Our DFT code, r²SCAN single point (8 atoms, 60 k-points): 22 s on 4 vCPUs (Intel Xeon).", "Our DFT code, HSE06 single point with band energies (8 atoms, 60 k-points, bands at 4 k-points): 75 s on 16 vCPUs (Intel Xeon).", "Our DFT code, r²SCAN single point with band energies (8 atoms, 5×5×5 k-mesh, bands at 4 k-points): 6 s on 4 vCPUs (AMD EPYC).", "Our DFT code, r²SCAN DFPT Γ-point phonons, permittivity and Born charges with their ground state (8 atoms, 100 k-points, further k-points of its own for the field's response): 90 s on 16 vCPUs (Intel Xeon).", "pydefect, finite-size charge corrections, 14 runs: 2 to 3 s each on 4 vCPUs, summing to 29 s.", "Its runs, timed or not, include those on the perfect crystal, and any on an element, but not those behind its hull of competing phases."]}}